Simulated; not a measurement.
{"formula": "NiAlCrO4", "space_group": "P4_122", "property": "infrared spectrum", "method": {"name": "r²SCAN+U (U = 2.4 eV on Ni and 1 eV on Cr), from the harmonic vibrations at Γ and the Born charges, with those charges from Berry phases, and with the electronic permittivity in HSE06", "program": "dft", "known_error": "In our tests of r²SCAN on 200 measured infrared and Raman lines of 41 crystals, half of the frequencies were within 1.6% and nine in ten within 7%, soft ones worst, but no intensity was compared with a measurement; none of those tests was on a magnet."}, "notes": ["In our tests HSE06's electronic permittivity was 5% below the measured one in MnO, and 7 to 25% below PBEsol+U's in four oxides.", "By symmetry, the optical modes are 9A1 + 10B1 + 11B2, seen in Raman spectra alone; 11A2, seen in infrared spectra alone; and 20E, seen in both Raman and infrared spectra.", "Only a few kinds of bond are examined in naming a mode's motion, so it may also stretch others.", "The magnetic order has less symmetry than the atoms, and the modes are averaged over its domains, so any splitting that it causes is left out.", "The lines are at their harmonic, transverse frequencies. Stability away from Γ wasn't calculated. Intensities are areas, averaged over directions and for a mole of the formula as it's written. A relative one has the largest as 100, and is null where symmetry forbids the line. Brackets give the direction of the field that is absorbed. Only the main shares of the kinetic energy are given.", "The remaining notes are on the crystal's structure and ground state.", "In our tests on oxides, the gap in r²SCAN with a U missed measured ones by 0.5 eV on average, and was about as often too wide as too narrow.", "r²SCAN+U can choose the wrong magnetic order, or give one to a crystal that really has none."], "caution": "The crystal's structure or ground state is in some doubt; see the notes after the results.", "values": {"infrared_active_lines": 31, "strongest_line_cm-1": 666, "its_intensity_km_per_mol": 1291, "total_intensity_km_per_mol": 4853, "highest_polar_longitudinal_frequency_cm-1": 825, "lines": [{"frequency_cm-1": 162, "symmetry": "B1", "relative_intensity": null, "raman_active": true, "kinetic_energy": "Ni 66%, O 17%"}, {"frequency_cm-1": 164, "symmetry": "A1", "relative_intensity": null, "raman_active": true, "kinetic_energy": "Ni 46%, O 21%, Cr 18%"}, {"frequency_cm-1": 166, "symmetry": "B2", "relative_intensity": null, "raman_active": true, "kinetic_energy": "Ni 52%, Cr 25%, O 22%"}, {"frequency_cm-1": 168, "symmetry": "A2 (∥ c)", "relative_intensity": 0, "raman_active": false, "kinetic_energy": "Ni 52%, Cr 26%, O 22%"}, {"frequency_cm-1": 184, "symmetry": "E (⊥ c)", "relative_intensity": 0, "raman_active": true, "kinetic_energy": "Ni 78%"}, {"frequency_cm-1": 199, "symmetry": "B1", "relative_intensity": null, "raman_active": true, "kinetic_energy": "Cr 55%, O 19%, Ni 19%"}, {"frequency_cm-1": 223, "symmetry": "B2", "relative_intensity": null, "raman_active": true, "kinetic_energy": "Ni 71%"}, {"frequency_cm-1": 224, "symmetry": "E (⊥ c)", "relative_intensity": 1, "raman_active": true, "kinetic_energy": "Ni 77%"}, {"frequency_cm-1": 231, "symmetry": "A2 (∥ c)", "relative_intensity": 0, "raman_active": false, "kinetic_energy": "Ni 54%, Cr 22%"}, {"frequency_cm-1": 241, "symmetry": "E (⊥ c)", "relative_intensity": 0, "raman_active": true, "kinetic_energy": "Cr 40%, Ni 39%"}, {"frequency_cm-1": 244, "symmetry": "A2 (∥ c)", "relative_intensity": 1, "raman_active": false, "kinetic_energy": "Cr 41%, Ni 23%, O 21%"}, {"frequency_cm-1": 257, "symmetry": "E (⊥ c)", "relative_intensity": 0, "raman_active": true, "kinetic_energy": "Cr 63%, O 20%"}, {"frequency_cm-1": 270, "symmetry": "A1", "relative_intensity": null, "raman_active": true, "kinetic_energy": "Ni 46%, Cr 43%"}, {"frequency_cm-1": 276, "symmetry": "B2", "relative_intensity": null, "raman_active": true, "kinetic_energy": "Cr 35%, Al 29%, O 24%"}, {"frequency_cm-1": 287, "symmetry": "A2 (∥ c)", "relative_intensity": 0, "raman_active": false, "kinetic_energy": "O 59%, Al 36%"}, {"frequency_cm-1": 304, "symmetry": "E (⊥ c)", "relative_intensity": 0, "raman_active": true, "kinetic_energy": "O 50%, Al 38%"}, {"frequency_cm-1": 304, "symmetry": "B2", "relative_intensity": null, "raman_active": true, "kinetic_energy": "Cr 39%, O 37%"}, {"frequency_cm-1": 312, "symmetry": "B1", "relative_intensity": null, "raman_active": true, "kinetic_energy": "Al 51%, O 48%"}, {"frequency_cm-1": 322, "symmetry": "E (⊥ c)", "relative_intensity": 2, "raman_active": true, "kinetic_energy": "Cr 30%, O 29%, Ni 26%"}, {"frequency_cm-1": 333, "symmetry": "E (⊥ c)", "relative_intensity": 3, "raman_active": true, "kinetic_energy": "O 51%, Al 23%"}, {"frequency_cm-1": 368, "symmetry": "B2", "relative_intensity": null, "raman_active": true, "kinetic_energy": "Ni 45%, O 31%, Cr 21%"}, {"frequency_cm-1": 375, "symmetry": "E (⊥ c)", "relative_intensity": 0, "raman_active": true, "kinetic_energy": "O 71%, Al 24%"}, {"frequency_cm-1": 375, "symmetry": "A1", "relative_intensity": null, "raman_active": true, "kinetic_energy": "O 99%"}, {"frequency_cm-1": 379, "symmetry": "A2 (∥ c)", "relative_intensity": 6, "raman_active": false, "kinetic_energy": "O 68%, Al 22%"}, {"frequency_cm-1": 398, "symmetry": "B1", "relative_intensity": null, "raman_active": true, "kinetic_energy": "O 53%, Al 28%"}, {"frequency_cm-1": 400, "symmetry": "B2", "relative_intensity": null, "raman_active": true, "kinetic_energy": "O 71%, Cr 15%"}, {"frequency_cm-1": 412, "symmetry": "A1", "relative_intensity": null, "raman_active": true, "kinetic_energy": "O 38%, Al 36%, Cr 22%"}, {"frequency_cm-1": 412, "symmetry": "A2 (∥ c)", "relative_intensity": 2, "raman_active": false, "kinetic_energy": "O 62%"}, {"frequency_cm-1": 417, "symmetry": "E (⊥ c)", "relative_intensity": 11, "raman_active": true, "kinetic_energy": "O 88%"}, {"frequency_cm-1": 420, "symmetry": "A2 (∥ c)", "relative_intensity": 18, "raman_active": false, "kinetic_energy": "O 79%"}, {"frequency_cm-1": 429, "symmetry": "E (⊥ c)", "relative_intensity": 7, "raman_active": true, "kinetic_energy": "O 85%"}, {"frequency_cm-1": 433, "symmetry": "B2", "relative_intensity": null, "raman_active": true, "kinetic_energy": "O 76%"}, {"frequency_cm-1": 434, "symmetry": "E (⊥ c)", "relative_intensity": 17, "raman_active": true, "kinetic_energy": "O 46%, Cr 26%, Al 18%"}, {"frequency_cm-1": 444, "symmetry": "B1", "relative_intensity": null, "raman_active": true, "kinetic_energy": "O 79%, Al 17%"}, {"frequency_cm-1": 453, "symmetry": "E (⊥ c)", "relative_intensity": 58, "raman_active": true, "kinetic_energy": "O 76%"}, {"frequency_cm-1": 461, "symmetry": "A1", "relative_intensity": null, "raman_active": true, "kinetic_energy": "O 90%"}, {"frequency_cm-1": 468, "symmetry": "B1", "relative_intensity": null, "raman_active": true, "kinetic_energy": "O 79%, Cr 17%"}, {"frequency_cm-1": 471, "symmetry": "B2", "relative_intensity": null, "raman_active": true, "kinetic_energy": "O 64%, Cr 35%"}, {"frequency_cm-1": 480, "symmetry": "E (⊥ c)", "relative_intensity": 2, "raman_active": true, "kinetic_energy": "O 88%"}, {"frequency_cm-1": 482, "symmetry": "A2 (∥ c)", "relative_intensity": 13, "raman_active": false, "kinetic_energy": "O 56%, Cr 32%"}, {"frequency_cm-1": 494, "symmetry": "E (⊥ c)", "relative_intensity": 0, "raman_active": true, "kinetic_energy": "O 59%, Al 20%, Cr 19%"}, {"frequency_cm-1": 507, "symmetry": "A2 (∥ c)", "relative_intensity": 26, "raman_active": false, "kinetic_energy": "O 42%, Cr 34%, Al 23%"}, {"frequency_cm-1": 508, "symmetry": "A1", "relative_intensity": null, "raman_active": true, "kinetic_energy": "O 98%"}, {"frequency_cm-1": 513, "symmetry": "B2", "relative_intensity": null, "raman_active": true, "kinetic_energy": "O 94%"}, {"frequency_cm-1": 555, "symmetry": "E (⊥ c)", "relative_intensity": 27, "raman_active": true, "kinetic_energy": "O 77%"}, {"frequency_cm-1": 559, "symmetry": "B1", "relative_intensity": null, "raman_active": true, "kinetic_energy": "O 81%"}, {"frequency_cm-1": 568, "symmetry": "E (⊥ c)", "relative_intensity": 12, "raman_active": true, "kinetic_energy": "O 80%"}, {"frequency_cm-1": 576, "symmetry": "B1", "relative_intensity": null, "raman_active": true, "kinetic_energy": "O 82%"}, {"frequency_cm-1": 583, "symmetry": "A1", "relative_intensity": null, "raman_active": true, "kinetic_energy": "O 79%"}, {"frequency_cm-1": 658, "symmetry": "A2 (∥ c)", "relative_intensity": 40, "raman_active": false, "kinetic_energy": "O 76%, Al 20%", "motion": "stretches Al–O"}, {"frequency_cm-1": 666, "symmetry": "E (⊥ c)", "relative_intensity": 100, "raman_active": true, "kinetic_energy": "O 75%, Al 22%", "motion": "stretches Al–O"}, {"frequency_cm-1": 672, "symmetry": "B1", "relative_intensity": null, "raman_active": true, "kinetic_energy": "O 73%, Al 27%", "motion": "stretches Al–O"}, {"frequency_cm-1": 672, "symmetry": "B2", "relative_intensity": null, "raman_active": true, "kinetic_energy": "O 74%, Al 26%", "motion": "stretches Al–O"}, {"frequency_cm-1": 679, "symmetry": "A1", "relative_intensity": null, "raman_active": true, "kinetic_energy": "O 69%, Al 31%", "motion": "stretches Al–O"}, {"frequency_cm-1": 690, "symmetry": "A2 (∥ c)", "relative_intensity": 16, "raman_active": false, "kinetic_energy": "O 69%, Al 30%", "motion": "stretches Al–O"}, {"frequency_cm-1": 694, "symmetry": "E (⊥ c)", "relative_intensity": 0, "raman_active": true, "kinetic_energy": "O 73%, Al 27%", "motion": "stretches Al–O"}, {"frequency_cm-1": 706, "symmetry": "B2", "relative_intensity": null, "raman_active": true, "kinetic_energy": "O 95%", "motion": "stretches Al–O"}, {"frequency_cm-1": 709, "symmetry": "B1", "relative_intensity": null, "raman_active": true, "kinetic_energy": "O 70%, Al 30%", "motion": "stretches Al–O"}, {"frequency_cm-1": 722, "symmetry": "E (⊥ c)", "relative_intensity": 0, "raman_active": true, "kinetic_energy": "O 94%", "motion": "stretches Al–O"}, {"frequency_cm-1": 753, "symmetry": "A1", "relative_intensity": null, "raman_active": true, "kinetic_energy": "O 100%", "motion": "stretches Al–O"}, {"frequency_cm-1": 757, "symmetry": "E (⊥ c)", "relative_intensity": 10, "raman_active": true, "kinetic_energy": "O 71%, Al 27%", "motion": "stretches Al–O"}]}, "structure": {"cell": {"a": 5.78, "c": 8.155}, "sites": [["Ni", "4a", 0, 0.2463, 0], ["Al", "4c", 0.2511, 0.2511, 0.375], ["Cr", "4b", 0.5, 0.2475, 0], ["O", "8d", 0.0047, 0.2588, 0.7469], ["O", "8d", 0.258, 0.4971, 0.9945]], "relaxed_in": "r²SCAN+U (U = 2.4 eV on Ni and 1 eV on Cr)", "starting_structure": "a calculated one from the Open Quantum Materials Database"}, "ground_state": {"method": "r²SCAN+U", "program": "dft", "energy_above_hull_meV_per_atom": 0, "magnetic_order": "antiferromagnetic"}, "notes_on_the_results": {"notes": ["The Born charges, as means over directions and each element's atoms, are 1.93 for Ni, 3.15 for Al, 3.02 for Cr and −2.02 for O. A line's dipole needn't follow from the mean Born charges, since their principal values run from −2.52 to −1.65 for O.", "The remaining notes are on the crystal's structure and ground state.", "In rougher runs, whose k-points may differ, another magnetic order lies only 1.7 meV per Ni or Cr atom above the one that is given, and has a gap in r²SCAN+U that is about 0.3 eV narrower."]}, "run_times": {"this_property": ["r²SCAN+U finite-difference Γ-point phonons with their ground state (56 atoms, 3×3×3 k-mesh, spin-polarised): 23 min on 16 vCPUs (AMD EPYC).", "r²SCAN+U single point with Berry-phase polarisation, 43 runs (56 atoms, 3×3×3 k-mesh, spin-polarised): 17 to 81 s each on 16 vCPUs (AMD EPYC), summing to 44 min.", "HSE06 single point (56 atoms, 4 k-points, spin-polarised): 30 s on 16 vCPUs (AMD EPYC).", "HSE06 DFPT permittivity and Born charges with their ground state (56 atoms, 4 k-points, further k-points of its own for the field's response, spin-polarised): 4.2 min on 32 vCPUs (AMD EPYC).", "Together these used 20 vCPU-hours."]}}